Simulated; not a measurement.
{"material": "amorphous Si₈₄B₁₆ oxynitride with 52% N", "nominal_atomic_percent": {"B": 6.34, "N": 31.4, "O": 28.98, "Si": 33.28}, "how_its_cells_were_made": "The learned potential PET-MAD-S 1.6 cooled 6 melts of about 97 atoms (starting temperature 3900 to 4400 K) at 110 to 120 K/ps, with its pressure corrected to DFT's, to 45% of their starting temperature, and then to 300 K in a few ps. VASP, in r²SCAN+rVV10 without spin, then relaxed each glass's atoms and volume at 0 K. Springs kept the hot anions from pairing. So fast a quench leaves more disorder than a real glass has, and the composition may really crystallise or unmix.", "cell": "Number 5 of 6. One cell's values scatter about the glass's.", "atoms_in_the_cell": {"B": 6, "N": 30, "O": 28, "Si": 32}, "structure": {"method": "A learned potential's quench, last relaxed in r²SCAN+rVV10 by our DFT code.", "cubic_cell_side_angstrom": 10.446, "positions_angstrom": {"B": [[4.96, 3.21, 1.54], [2.13, 5.85, 6.04], [6.95, 10.19, 2.03], [6.15, 1.47, 0.33], [5.35, 4.85, 8.39], [2.64, 3.54, 6.01]], "N": [[5.79, 0.43, 1.21], [8.77, 1.01, 7.67], [1.66, 7.6, 0.77], [8.76, 1.05, 4.82], [3.51, 0.67, 3.53], [6.26, 10.22, 3.4], [0.03, 5.11, 8.12], [1.56, 4.53, 5.94], [0.65, 0.79, 1.23], [0.12, 7.91, 8.89], [0.24, 6.84, 3.02], [1.09, 1.0, 8.66], [8.04, 6.4, 4.16], [0.88, 0.32, 3.89], [0.17, 3.15, 10.22], [7.32, 9.27, 9.01], [6.31, 5.1, 5.56], [7.16, 9.89, 6.27], [4.93, 8.55, 7.33], [3.95, 4.16, 1.21], [3.59, 6.11, 6.0], [2.02, 5.15, 10.1], [5.32, 5.43, 3.27], [3.69, 3.57, 4.96], [7.36, 6.73, 10.05], [5.89, 2.88, 0.53], [8.3, 0.59, 2.13], [7.58, 3.43, 3.82], [4.9, 2.48, 2.75], [6.95, 1.5, 9.55]], "O": [[5.96, 7.93, 4.87], [0.16, 10.23, 6.34], [2.68, 9.52, 5.72], [9.9, 5.93, 0.23], [7.49, 7.36, 6.87], [4.16, 4.47, 8.88], [6.39, 3.99, 8.33], [2.01, 2.72, 2.95], [3.03, 2.39, 9.71], [7.75, 5.24, 1.83], [9.67, 8.75, 0.94], [8.18, 4.1, 10.05], [6.95, 2.39, 6.24], [4.92, 0.06, 5.57], [2.43, 8.61, 3.25], [9.96, 2.53, 2.95], [1.26, 6.89, 6.46], [9.38, 0.45, 10.05], [2.75, 2.63, 7.03], [0.19, 2.5, 6.67], [2.81, 6.12, 2.83], [3.63, 0.4, 7.92], [7.18, 8.87, 1.42], [3.07, 7.15, 8.67], [5.45, 6.12, 7.93], [4.16, 6.68, 0.69], [9.35, 8.8, 4.49], [8.93, 4.31, 6.08]], "Si": [[5.04, 0.76, 2.71], [8.5, 1.95, 3.35], [2.66, 1.63, 8.31], [7.12, 5.06, 3.28], [2.77, 6.72, 10.23], [4.13, 5.65, 2.01], [0.43, 6.74, 7.84], [8.2, 5.54, 0.32], [6.11, 9.58, 4.92], [7.82, 1.0, 6.24], [3.97, 9.86, 6.68], [0.11, 7.66, 0.08], [0.41, 4.68, 9.8], [0.0, 4.1, 6.69], [8.05, 0.39, 9.03], [9.4, 7.33, 3.81], [9.58, 10.39, 1.21], [10.43, 1.04, 7.36], [1.74, 7.32, 2.52], [6.72, 8.72, 7.45], [6.96, 6.75, 5.45], [0.41, 1.57, 10.14], [6.9, 3.21, 9.65], [4.64, 5.05, 4.91], [3.46, 2.44, 3.64], [4.18, 7.0, 7.46], [7.47, 3.76, 5.53], [0.84, 1.63, 2.74], [3.26, 3.96, 10.12], [9.99, 10.29, 4.83], [2.41, 9.96, 4.13], [7.26, 8.27, 10.4]]}}, "density": {"method": "The volume that VASP's r²SCAN+rVV10 gave after the learned potential's quench.", "known_error": "It was 4% from the measured density (root mean square) in 45 oxide glasses and dense films.", "g_per_cm3": 2.67}, "thermal_conductivity": {"method": "Calculated by the harmonic theory of Allen and Feldman, in r²SCAN+rVV10 without spin, by our plane-wave PAW DFT code. That relaxed the cell's atoms again at its volume, to 0.003 eV/Å, and found its force constants by perturbation theory, at 500 eV and Γ. They were interpolated to 4×4×4 wavevectors, with the long-ranged forces of the Born charges. A mode's diffusivity sums its couplings to the others by the heat flux, and we gave that sum's delta function a Gaussian's standard deviation of 1.9 meV, which is four spacings of the lower half of the modes. The modes have Bose–Einstein statistics, and the structure is frozen at every temperature. Anharmonicity, the long free paths of sound waves, any electrons' heat and a film's interfaces are left out.", "known_error": "It usually reads low, and it failed its check on films. For about 55 bulk oxide glasses at room temperature, it gave a median 0.8 of the measured value, and 0.65 to 1.1 for eight in ten. About a quarter of those were measured as diffusivities, which we multiplied by our own heat capacities. For 19 oxide and nitride films the median was 0.8 too, but that range was 0.5 to 1.6, and it predicted the changes between one laboratory's films no better than assuming none. In–Zn and In–Ga–Zn oxides read 0.45 to 0.75, and no oxide of Hf or Zr could be checked. Other temperatures are nearly unchecked, and the cold values can be much lower still, as Si₃N₄'s was at 100 K.", "at_300_k_w_per_m_k": 1.06, "along_x_y_and_z_at_300_k_w_per_m_k": [1.09, 1.04, 1.05], "by_temperature_w_per_m_k": {"100 K": 0.424, "150 K": 0.653, "200 K": 0.827, "250 K": 0.96, "300 K": 1.06, "400 K": 1.2, "500 K": 1.29, "600 K": 1.35}}, "dielectric_response": {"method": "Perturbation theory in r²SCAN+rVV10 by our DFT code, on a shifted 2×2×2 mesh, with the ions' part from the harmonic modes at Γ. One soft mode can dominate that part in a cell.", "known_error": "These weren't themselves checked against measurements. In 356 oxide cells both constants were a median 2% above those of a method in VASP, whose static constant erred by about 25% against measured oxides. That one was 1.6 to 1.8 times too high for five of nine films with much La or Zr, and only 0.4 to 0.6 of the four highest measured constants, those of Nb₂O₅, SrTa₂O₆, LaLuO₃ and a bismuth borate.", "electronic_dielectric_constant": 3.15, "static_dielectric_constant": 6.09, "mean_born_charges_e": {"B": 2.1, "N": -2.14, "O": -1.86, "Si": 3.24}}, "run_times": ["r²SCAN+rVV10 relaxation, perturbation theory with a field and Allen–Feldman sums in our DFT code (96 atoms): 309 s on 16 vCPUs (AMD EPYC)."]}